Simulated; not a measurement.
{"subject": "InP with Te on 6.25% of the P sites (1.2×10²¹ cm⁻³)", "series": ["Dopants on 6.25% of the P sites of InP (1.2×10²¹ cm⁻³)", "Te on P in InP"], "host": {"name": "InP", "space_group": "F-43m", "conventional_vectors_ang": {"a": [5.886, 0.0, 0.0], "b": [0.0, 5.886, 0.0], "c": [0.0, 0.0, 5.886]}, "about": "Its lattice was relaxed beforehand in our DFT code, with r²SCAN+rVV10.", "conduction_edge_at": "Γ", "valence_edge_at": "Γ"}, "cell": {"about": "One neutral dopant in a periodic cell with the undoped lattice, so the dopants form an ordered array, all of them substitutional, with no pairs, clusters or compensating defects. It doesn't show whether so much can be dissolved, or how much of it would be active in a real sample. In particular, one neutral dopant can't form a negative DX centre by taking another's electron.", "formula": "In16P15Te", "nearest_dopants_apart_ang": 10.2, "vectors_ang": [[-5.886, 5.886, 5.886], [5.886, -5.886, 5.886], [5.886, 5.886, -5.886]]}, "structure": {"method": "r²SCAN in VASP 6.6.1 (our patched build), on a k-mesh of 3×3×3, through Γ, with our own optimiser. PBEsol first relaxed 6 starts with no symmetry in a cell of 64 atoms: the dopant on its site, with its neighbours moved out or in, with a bond broken in either of two ways, and shaken. r²SCAN then relaxed the lowest few there, each with the symmetry that it nearly had, and the best once more with no symmetry and a bond stretched. The lowest, and up to three others that might be lower at this concentration, were then relaxed in this cell. A form with less symmetry is taken only if it's lower by about 0.03 eV. In r²SCAN, a dopant whose valence differs from the replaced atom's began with a moment, and unless one is given lost it, or was lower without it. A hybrid's own relaxation, which wasn't run, might trap a carrier that this leaves free.", "site": "P site, beside 4 In", "point_group": "-43m", "keeps_the_site's_symmetry": true, "dopant's_move_ang": 0.0, "bonds_ang": ["In 2.845", "In 2.845", "In 2.845", "In 2.845"], "the_replaced_atom's_bonds_ang": ["In 2.549", "In 2.549", "In 2.549", "In 2.549"], "atoms_near_the_dopant_ang": ["Te 0.000 0.000 0.000", "In -1.643 1.643 1.643", "In -1.643 -1.643 -1.643", "In 1.643 -1.643 1.643", "In 1.643 1.643 -1.643"]}, "lattice_strain": {"method": "r²SCAN in VASP 6.6.1 (our patched build): the doped cell's stress, less the undoped cell's and corrected for the plane waves' cutoff and the forces left on its atoms, over the host's stiffness. This is the strain that would free the cell, to first order, averaged over the dopant's orientations. It includes the free carriers' own effect. The bands below are at the undoped lattice, and the gap's further change is the undoped host's under this strain, in r²SCAN.", "known_error": "Against measured lattices, for 17 dopants in Si, Ge, diamond, GaAs, GaSb and two oxides, the median error in the strain over the dopants' density was 0.25 Å³, or 9%, with every sign right, which passed our check. In those oxides, Nb's in SrTiO₃ was 1% too large, and Sn's in In₂O₃ 37% too small. It has no layered host. ", "mean_linear_strain_percent": 0.944, "linear_strain_over_the_dopants'_density_ang3": 7.7, "gap's_further_change_eV": -0.165}, "bands": {"method": "Each method is a self-consistent run in VASP 6.6.1 (our patched build) on the structure above, with a Gaussian smearing of 0.08 eV and no spin–orbit coupling. Our own script unfolds its orbitals by projecting them on the host's Bloch states. A doped cell's band edge is where most of the weight of the host's edge state has gone, so the dopant's own states may lie in the gap beyond it. Where the dopant splits degenerate states, an edge or valley is the mean of those that fold onto one k-point of the cell. Changes are from the same cell with no dopant, and an edge's own shift is against the mean potential at the cores of the host's atoms beyond the dopant's neighbours. A share on an atom is that of the weight within all the atoms' spheres. Carriers count as free where over half of their orbital (or 35%, if that gives a whole number of them) lies on the host's few states nearest the edge, or nearly all on its nearest dozen, and the edge itself holds some. Two filled orbitals that share one such state evenly count as one. The plane waves reach 330 eV, with the PAW files In_d_GW, P_GW and Te_GW. The undoped host's Fermi surface for that many carriers comes from fine k-meshes of its primitive cell, in the same method, at 0 K, and gives the rigid bands' values. The unfolded band's shift and slope at 4 pairs of k-points then give the values with the dopant, and those with the same carriers in a uniform background in its place. Those points lie away from the array's Bragg planes, on HSE06's surface for the nearest of 0.5, 1, 2 or 3 carriers in the cell. An ordered array also slows an orbital just by mixing in the host's states that it folds nearby, as a random alloy wouldn't. So the slope is divided by that which the same mixture of up to 14 of the nearest would have in the rigid bands. The Fermi level and the edges keep the array's repulsion between those states, except among nearly level ones, whose mean is taken. The optical mass is ne²/ε₀ωp², with ωp unscreened, so a measured plasma edge lies lower by about √ε∞. It has no enhancement by phonons. None of these functionals has the carriers' dynamical screening, which narrows a real doped crystal's gap, and only the hybrid has part of their exchange. The absorption edge is the lowest vertical transition that the carriers don't block, whether or not it's allowed, with no excitons or band tails. The band that holds no carriers is taken to shift as its edge does. The array folds host states near the conduction edge onto each other, and the dopant's self-consistent potential mixes them. The scattering potential is the root-mean-square matrix element between those that first become nearly level, about 0.81 eV from the edge and 1.07 Å⁻¹ apart, times the cell's volume. Where a second band is nearly level at the same wavevector, the mean includes the element with it too, which may be zero by symmetry. In the Born approximation the rate of scattering between them goes as its square. It isn't a mobility, and says nothing of scattering between other states. It's left out where the dopant mixes them strongly with further levels.", "known_error": "The masses missed our check against measured plasma energies: for 10 pairs of host and dopant, HSE06's median error was 32%, and the meta-GGAs' 19 to 34%. In HSE06, Mo in In₂O₃ got no mass, and counts as a miss. P in Ge was within 1%, Sn in In₂O₃ about 10% too light, C in GaAs 45% too heavy, and Nb in SrTiO₃ 65% too light. Two labs' masses for Al in ZnO themselves differ by a factor of 1.8. The rise of the absorption edge, or of the Fermi level over the valence edge, missed our check: for 10 donors in oxides and GaN, HSE06's was always above the measured one, by a median of 0.24 eV, or 82%, and the meta-GGAs' by 0.23 to 0.29 eV. It had the right order in 39 of the 41 pairs of one lab's samples that differ by over 0.05 eV. The gap's narrowing by carriers missed our check: for Si in β-Ga₂O₃ and Zn in GaAs, HSE06 gave only about 12% of that inferred from measurements, and the meta-GGAs about 5%. In our tests on F in ZnO and Al in Si, a cutoff of 620 eV with finer grids moved the meta-GGAs' change of gap, Fermi level and mass by at most 1%. For Al in 54 atoms of Si, a finer k-mesh moved HSE06's by 3%, 1% and under 1%. The array's shape matters. For 147 dopants in two shapes of cell, scaled to one concentration, r²SCAN's change of gap differed by a median of 0.012 eV (28% of it), and for one in ten by over 0.04 eV, or more than its own size. Between two shapes of cell, for 120 donors and acceptors in r²SCAN, the dopant's effect on the Fermi level differed by a median of 0.006 eV (2% of its depth), and for one in ten by over 0.04 eV (9%). Its effect on the mass differed by under 4% of the mass for nine in ten. ", "HSE06, a screened hybrid": {"k_mesh": "2×2×2, shifted off Γ", "spin": "It was run without spin.", "outcome": "Each dopant gives 1 free electron to the host's conduction band, or 1.2×10²¹ cm⁻³.", "undoped_gap_eV": 1.389, "gap_change_eV": -0.001, "conduction_edge": {"shift_eV": -0.066, "weight_kept_percent": 93, "on_the_dopant_percent": 1.3}, "valence_edge": {"shift_eV": -0.065, "weight_kept_percent": 99, "on_the_dopant_percent": 6.2}, "free_electrons": {"with_the_dopant": {"fermi_level_above_the_conduction_edge_eV": 1.073, "fermi_level_above_the_valence_edge_eV": 2.461, "absorption_edge's_rise_eV": 1.167, "optical_mass_in_electron_masses": 0.288, "unscreened_plasma_energy_eV": 2.42}, "undoped_in_a_uniform_background": {"gap_change_eV": -0.054, "fermi_level_above_the_conduction_edge_eV": 1.104, "absorption_edge's_rise_eV": 1.145, "optical_mass_in_electron_masses": 0.289, "unscreened_plasma_energy_eV": 2.42}, "undoped_with_rigid_bands": {"fermi_level_above_the_conduction_edge_eV": 1.088, "absorption_edge's_rise_eV": 1.184, "optical_mass_in_electron_masses": 0.292, "unscreened_plasma_energy_eV": 2.41, "states_at_the_fermi_level_per_eV_cm3": 7.3e+21}}, "band_at_the_fermi_surface": {"slope_over_the_undoped_band's": 1.01, "at_each_pair_of_k_points": [1.09, 1.0, 1.0, 1.0], "with_only_the_seven_nearest_put_down_to_the_array": 1.01, "with_the_array's_own_slowing": 1.01, "weight_kept_percent": 86, "on_the_dopant_percent": 1.7, "mostly_in_its_shell": "s", "on_the_replaced_atom_when_undoped_percent": 2.7}, "scattering_potential_for_electrons_eV_ang3": 14.0}, "r²SCAN, a meta-GGA": {"k_mesh": "6×6×6, shifted off Γ", "spin": "It was run without spin.", "outcome": "Each dopant gives 1 free electron to the host's conduction band, or 1.2×10²¹ cm⁻³.", "gap_change_eV": 0.027, "conduction_edge": {"shift_eV": -0.047, "weight_kept_percent": 94, "on_the_dopant_percent": 1.3}, "valence_edge": {"shift_eV": -0.074, "weight_kept_percent": 99, "on_the_dopant_percent": 6.0}, "free_electrons": {"with_the_dopant": {"fermi_level_above_the_conduction_edge_eV": 1.001, "fermi_level_above_the_valence_edge_eV": 2.104, "absorption_edge's_rise_eV": 1.115, "optical_mass_in_electron_masses": 0.297, "unscreened_plasma_energy_eV": 2.39}, "undoped_in_a_uniform_background": {"gap_change_eV": -0.018, "fermi_level_above_the_conduction_edge_eV": 1.031, "absorption_edge's_rise_eV": 1.099, "optical_mass_in_electron_masses": 0.298, "unscreened_plasma_energy_eV": 2.38}, "undoped_with_rigid_bands": {"fermi_level_above_the_conduction_edge_eV": 1.031, "absorption_edge's_rise_eV": 1.117, "optical_mass_in_electron_masses": 0.299, "unscreened_plasma_energy_eV": 2.38, "states_at_the_fermi_level_per_eV_cm3": 7.6e+21}, "rigid_bands'_change_with_spin_orbit_coupling": {"fermi_level's_depth_eV": -0.002, "optical_mass_percent": 0}}, "band_at_the_fermi_surface": {"slope_over_the_undoped_band's": 1.01, "at_each_pair_of_k_points": [1.08, 1.0, 1.0, 1.0], "with_only_the_seven_nearest_put_down_to_the_array": 1.01, "with_the_array's_own_slowing": 1.01, "weight_kept_percent": 88, "on_the_dopant_percent": 1.6, "mostly_in_its_shell": "s", "on_the_replaced_atom_when_undoped_percent": 2.6}, "scattering_potential_for_electrons_eV_ang3": 16.0}, "TASK, a meta-GGA made for band gaps": {"k_mesh": "6×6×6, shifted off Γ", "spin": "It was run without spin.", "outcome": "Each dopant gives 1 free electron to the host's conduction band, or 1.2×10²¹ cm⁻³.", "gap_change_eV": -0.021, "conduction_edge": {"shift_eV": -0.094, "weight_kept_percent": 90, "on_the_dopant_percent": 1.1, "split_between": [{"shift_eV": -0.094, "weight_percent": 90}, {"shift_eV": 0.552, "weight_percent": 9}]}, "valence_edge": {"shift_eV": -0.074, "weight_kept_percent": 99, "on_the_dopant_percent": 5.8}, "free_electrons": {"with_the_dopant": {"fermi_level_above_the_conduction_edge_eV": 0.857, "fermi_level_above_the_valence_edge_eV": 2.651, "absorption_edge's_rise_eV": 0.925, "optical_mass_in_electron_masses": 0.303, "unscreened_plasma_energy_eV": 2.36}, "undoped_in_a_uniform_background": {"gap_change_eV": -0.042, "fermi_level_above_the_conduction_edge_eV": 0.865, "absorption_edge's_rise_eV": 0.912, "optical_mass_in_electron_masses": 0.307, "unscreened_plasma_energy_eV": 2.35}, "undoped_with_rigid_bands": {"fermi_level_above_the_conduction_edge_eV": 0.859, "absorption_edge's_rise_eV": 0.947, "optical_mass_in_electron_masses": 0.309, "unscreened_plasma_energy_eV": 2.34, "states_at_the_fermi_level_per_eV_cm3": 6e+21}}, "band_at_the_fermi_surface": {"slope_over_the_undoped_band's": 1.02, "at_each_pair_of_k_points": [1.15, 1.0, 1.0, 1.01], "with_only_the_seven_nearest_put_down_to_the_array": 1.02, "with_the_array's_own_slowing": 1.02, "weight_kept_percent": 88, "on_the_dopant_percent": 1.7, "mostly_in_its_shell": "s", "on_the_replaced_atom_when_undoped_percent": 2.9}, "scattering_potential_for_electrons_eV_ang3": 14.0}, "LAK, a meta-GGA made for gaps and bonding": {"k_mesh": "6×6×6, shifted off Γ", "spin": "It was run without spin.", "outcome": "Each dopant gives 1 free electron to the host's conduction band, or 1.2×10²¹ cm⁻³.", "gap_change_eV": 0.021, "conduction_edge": {"shift_eV": -0.05, "weight_kept_percent": 92, "on_the_dopant_percent": 1.3, "split_between": [{"shift_eV": -0.05, "weight_percent": 92}, {"shift_eV": 0.478, "weight_percent": 7}]}, "valence_edge": {"shift_eV": -0.071, "weight_kept_percent": 99, "on_the_dopant_percent": 5.9}, "free_electrons": {"with_the_dopant": {"fermi_level_above_the_conduction_edge_eV": 0.876, "fermi_level_above_the_valence_edge_eV": 2.495, "absorption_edge's_rise_eV": 0.98, "optical_mass_in_electron_masses": 0.322, "unscreened_plasma_energy_eV": 2.29}, "undoped_in_a_uniform_background": {"gap_change_eV": -0.007, "fermi_level_above_the_conduction_edge_eV": 0.907, "absorption_edge's_rise_eV": 0.982, "optical_mass_in_electron_masses": 0.324, "unscreened_plasma_energy_eV": 2.29}, "undoped_with_rigid_bands": {"fermi_level_above_the_conduction_edge_eV": 0.91, "absorption_edge's_rise_eV": 0.993, "optical_mass_in_electron_masses": 0.324, "unscreened_plasma_energy_eV": 2.28, "states_at_the_fermi_level_per_eV_cm3": 8.1e+21}}, "band_at_the_fermi_surface": {"slope_over_the_undoped_band's": 1.01, "at_each_pair_of_k_points": [1.07, 1.0, 1.0, 1.0], "with_only_the_seven_nearest_put_down_to_the_array": 1.01, "with_the_array's_own_slowing": 1.01, "weight_kept_percent": 83, "on_the_dopant_percent": 1.7, "mostly_in_its_shell": "s", "on_the_replaced_atom_when_undoped_percent": 2.6}, "scattering_potential_for_electrons_eV_ang3": 16.0}, "agreement": "The methods agree on the number of free carriers. At the undoped lattice the gap changes by no more than 0.01 eV in HSE06, and widens in r²SCAN and LAK, and narrows in TASK. Against the rigid bands', the optical mass changes by no more than 8% in HSE06, r²SCAN, TASK and LAK."}, "run_times": ["PBEsol relaxation of a doped cell in VASP, 6 runs (64 atoms): 222 to 361 s each on 8 vCPUs (AMD EPYC, Intel Xeon).", "r²SCAN relaxation of a doped cell in VASP, 3 runs (64 atoms): 860 to 2,731 s each on 32 vCPUs (AMD EPYC, Intel Xeon).", "r²SCAN relaxation of a doped cell in VASP (32 atoms): 567 s on 8 vCPUs (AMD EPYC).", "r²SCAN bands of the doped cell in VASP (32 atoms): 607 s on 16 vCPUs (AMD EPYC).", "r²SCAN stress of the doped cell in VASP (32 atoms): 576 s on 16 vCPUs (AMD EPYC).", "r²SCAN stress of the undoped cell in VASP (32 atoms): 750 s on 16 vCPUs (AMD EPYC).", "r²SCAN bands of the undoped cell in VASP (32 atoms): 580 s on 16 vCPUs (Intel Xeon).", "r²SCAN bands of the undoped cell with carriers in a uniform background in VASP (32 atoms): 570 s on 16 vCPUs (AMD EPYC).", "TASK bands of the doped cell in VASP (32 atoms): 855 s on 16 vCPUs (AMD EPYC).", "TASK bands of the undoped cell in VASP (32 atoms): 611 s on 16 vCPUs (AMD EPYC).", "TASK bands of the undoped cell with carriers in a uniform background in VASP (32 atoms): 572 s on 16 vCPUs (AMD EPYC).", "LAK bands of the doped cell in VASP (32 atoms): 675 s on 16 vCPUs (AMD EPYC).", "LAK bands of the undoped cell in VASP (32 atoms): 669 s on 16 vCPUs (AMD EPYC).", "LAK bands of the undoped cell with carriers in a uniform background in VASP (32 atoms): 654 s on 16 vCPUs (AMD EPYC).", "HSE06 bands of the doped cell in VASP (32 atoms): 1,656 s on 32 vCPUs (AMD EPYC).", "HSE06 bands of the undoped cell in VASP (32 atoms): 1,481 s on 32 vCPUs (AMD EPYC).", "HSE06 bands of the undoped cell with carriers in a uniform background in VASP (32 atoms): 1,488 s on 32 vCPUs (AMD EPYC)."]}